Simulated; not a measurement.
{"property": "capture of carriers at a defect's level", "host": "Hf₀.₅Zr₀.₅O₂ in hafnia's polar orthorhombic form, with Hf and Zr in alternate (001) planes", "formula": "HfZrO4", "space_group": "Pc", "defect": "F on a site of O next to a vacancy of Hf", "symbol": "F_O–v_Hf", "level": "(+1/0)", "lies_on": "site 4 of O's 4 kinds (2 Hf and 2 Zr at a mean 2.19 Å in the crystal)", "method": "Every value is calculated by DFT, and not measured, in our plane-wave PAW DFT code. Each is under its method's name: the screened hybrid HSE06; DD-r²SCAN, which is r²SCAN with a share of 1/ε∞ = 0.205 of unscreened exact exchange; the middle-range hybrid HISS; or plain r²SCAN, whose gap is too narrow. The cell has 144 sites, on r²SCAN's lattice, with one mean-value k-point and smooth cutoffs centred on 510 eV (HSE06 and HISS) and 570 eV (DD-r²SCAN and r²SCAN). Each charge's start came from a search of many sites, shapes and spins in r²SCAN and HSE06, on an earlier build. HSE06 relaxed those starts. To find two states that a downhill path joins, one charge's structure is then given the other charge and relaxed. Each method relaxed both states at those spins, and followed each along the line through the minima, with closed shells kept unpolarised. Lower electronic states were searched for at both minima's structures, and not at the other points. The points take a looser SCF tolerance than the default, which moved a test's energy by under 0.2 meV. Where the carrier leaves its orbital on the defect, the difference of the two curves is extended as a straight line. Levels have Kumagai and Oba's correction (Phys. Rev. B 89, 195205), and count from that method's own band edges. The ions beyond the cell are added, as a second vibration that a point charge displaces, to the relaxation energies, Huang–Rhys factors, light, barriers and cross-sections. Cross-sections follow Alkauskas, Yan and Van de Walle (Phys. Rev. B 90, 075202), on each method's anharmonic curves. All take HSE06's electron–phonon coupling with the bands within 26 meV of the edge, uncorrected for the cell's charge, and a point charge's Sommerfeld factor at HSE06's harmonic mean mass. That analysis is by our own code. There is no spin–orbit coupling, dispersion term, vibrational entropy or narrowing of the gap by vibrations.", "lab_check": {"result": "This kind missed most of the marks that were set before it was compared with measurements. Only its levels passed. The figures are HSE06's, mostly for Si, Ge and GaN, and no gate oxide or silicon nitride was checked.", "levels": "Passed in HSE06 and DD-r²SCAN, and missed in the other two. 55 of 57 were found, and missed by 0.13 eV on average (10% of the gap), and by up to 0.67. DD-r²SCAN's missed by 0.13, HISS's by 0.18 and r²SCAN's by 0.28. Differences within a host missed by 0.14 eV, which is 90% of their mean size, though those over 0.2 eV had the right sign in 93% of pairs. The only three in oxides (Ga₂O₃ and ZnO) were all about 0.4 eV too shallow (34 to 71% of their depth). HSE06's gaps of GaN and AlN are 8% too narrow, and the other hybrids' 5 to 16% too wide. Oxides' gaps may be further off.", "relaxation_energies": "Missed. 20 were too large by 0.17 eV on average (53% of the measured mean), as an offset and not a factor, and the other hybrids' were larger still. In GaN about 0.07 eV of that comes from how the measured ones are defined. Changes within a host were good to 28%, and those over 0.1 eV had the right sign in 96% of pairs. Ten phonon energies were 37% too low, largely as they leave out the ions beyond the cell.", "light": "Missed. All 16 energies were too low, by 0.45 eV on average (17%; DD-r²SCAN's missed by 12% and HISS's by 11%) and by up to 1.3 in ZnO, though changes over 0.2 eV within a host all had the right sign. Ten widths in GaN were within 11% on average, but their order was unreliable.", "cross_sections": "Missed badly. 30 of 44 got a value. The 16 that release under three times their relaxation energy were off by a median factor of 10, and by up to 10⁵. The other 14 were off by a median factor of about 6,000, and by up to 10¹⁰ or more, nearly all too low, as were all 7 at attractive centres.", "barriers": "Missed. The cross-sections' own had a value for only 11, which missed by 0.02 eV on average, or as much as their size. Of the 16 classical barriers on the curves, 8 were under 0.1 eV, and the rest were 0.12 to 2.3 eV. So a high barrier or a small cross-section here doesn't show that the real capture is slow."}, "known_error": "A random sample, of 69 levels of 25 defects, was repeated in HSE06 in a cell about twice as large, at one k-point. In gaps over 2 eV the levels moved by 0.3% of the gap on average, the relaxation energies by 1.5% of their mean and the barriers by 5% of theirs. In narrower gaps those were 1.3%, 7% and 27%, the last mostly in a few cases. Cross-sections typically moved under twofold, but at worst by over 10⁵ (in Ge). By the later, fuller set of those repeats, about one in nine distances between the minima, and one in seven Huang–Rhys factors, moved by 10% or more. Searching 26 crossings in all coordinates changed their barriers by about 20% of their mean, and lowered 5 by over 0.1 eV. In a small cell, VASP's HSE06 repeated 172 sums of the two relaxation energies to 0.3% of their mean in the wider gaps, and to 0.5% in the narrower. In one more it ended in another electronic state, and was 55% higher. A barrier that rests on an extended curve is rough. Searching 61 defects again, with three times the random moves, found a lower state at 7 of their 183 stable charges (4%).", "definitions": "Q is the mass-weighted distance along the straight line from the higher charge's minimum (x = 0) to the lower's (x = 1). A charge's relaxation energy is its energy at the other's structure above its own minimum. Its phonon energy is from the cell's curvature along Q about that minimum, and its Huang–Rhys factor counts the phonons in its relaxation. A barrier on the curves is the least classical energy at which the two states meet, with the carrier at its band's edge. Tunnelling or a crossing off the line can make a real activation energy far lower, and a repulsive centre's field adds to it. Marcus's is (released − λ)²/4λ, for the mean relaxation energy λ, where the two are within twofold. A capture is inverted if it releases more than the final charge's relaxation energy. Light's energies are vertical ones, between the level and that band's edge. They're given where they lie in the gap and both charges keep the carrier on the defect, and don't show that it glows. A width is at half height, for a Gaussian. It takes one vibration along the line for all those in the cell, and so is narrower than they would give wherever soft and stiff ones both take part. A cross-section is for direct capture by many phonons alone, into one final structure, and is the coefficient over √(3kT/m), with the density-of-states mass. It leaves out capture through excited or hydrogen-like states, other vibrations, Auger capture and light, so a real one can be far larger. The carrier is taken to be in its band, though many oxides trap holes by themselves. A host's atom between the sites, with an empty site beside it, has sometimes just swung aside by about 1 Å, with its bonds whole. A small v is a vacancy.", "notes_with_values_in_HSE06_unless_they_name_another_method": ["In this host HSE06 traps a hole with no defect, about 0.35 eV from its band's edge. So a defect binds one only by as much as its level is deeper than that.", "Some of these results are doubtful; see the notes after them."], "band_gap_eV": {"HSE06": 5.62, "DD-r²SCAN": 6.33, "HISS": 6.49, "r²SCAN": 4.47}, "level_above_valence_band_eV": {"HSE06": 1.45, "DD-r²SCAN": 1.63, "HISS": 1.97, "r²SCAN": 0.56}, "distance_between_the_minima_u½Å": {"HSE06": 6.07, "DD-r²SCAN": 6.05, "HISS": 6.04, "r²SCAN": 6.14}, "longest_move_of_an_atom_Å": {"HSE06": 1.03, "DD-r²SCAN": 1.02, "HISS": 1.02, "r²SCAN": 1.04}, "part_of_each_relaxation_energy_from_ions_beyond_the_cell_eV": 0.29, "states": [{"charge": 1, "net_spin_μB": 0, "structure_in_HSE06": "One O lies between the sites, with 2 O at 1.42 to 1.43 Å. One F lies on a 4-fold site of O, with 2 Zr at 2.18 to 2.30 Å, 1 Hf at 2.27 Å and 6 O at 2.49 to 2.79 Å. A 3-fold site of O is empty, 1.73 Å from the O and 3.37 Å from the F. A 7-fold site of Hf is empty, 1.06 Å from the O and 2.14 Å from the F. The two empty sites are 2.04 Å apart. Those two atoms are 2.86 Å apart.", "relaxation_energy_eV": {"HSE06": 2.41, "DD-r²SCAN": 2.52, "HISS": 3.08, "r²SCAN": 1.44}, "phonon_energy_meV": {"HSE06": 86, "DD-r²SCAN": 86, "HISS": 96, "r²SCAN": 75}, "Huang_Rhys_factor": {"HSE06": 28.0, "DD-r²SCAN": 29.0, "HISS": 33.0, "r²SCAN": 19.0}}, {"charge": 0, "net_spin_μB": 1, "structure_in_HSE06": "One O lies between the sites, with 1 O at 1.31 Å and 1 Zr at 2.41 Å. One F lies on a 4-fold site of O, with 2 Zr at 2.19 to 2.29 Å, 1 Hf at 2.27 Å and 6 O at 2.49 to 2.80 Å. A 3-fold site of O is empty, 1.09 Å from the O and 3.34 Å from the F. A 7-fold site of Hf is empty, 1.61 Å from the O and 2.12 Å from the F. The two empty sites are 2.04 Å apart. Those two atoms are 3.48 Å apart.", "relaxation_energy_eV": {"HSE06": 4.0, "DD-r²SCAN": 4.21, "HISS": 4.39, "r²SCAN": 3.69}, "phonon_energy_meV": {"HSE06": 33, "DD-r²SCAN": 33, "HISS": 34, "r²SCAN": 32}, "Huang_Rhys_factor": {"HSE06": 120.0, "DD-r²SCAN": 120.0, "HISS": 120.0, "r²SCAN": 110.0}}], "electron_capture": {"reaction": "F_O–v_Hf(+1) + e⁻ → F_O–v_Hf(0)", "centre": "attractive", "energy_released_eV": {"HSE06": 4.17, "DD-r²SCAN": 4.7, "HISS": 4.53, "r²SCAN": 3.9}, "barrier_rests_on_an_extended_curve_in": "HSE06, DD-r²SCAN, HISS and r²SCAN", "barrier_on_the_curves_eV": {"HSE06": 0.01, "DD-r²SCAN": 0.0, "HISS": 0.03, "r²SCAN": 0.0}, "Marcus's_barrier_eV": {"HSE06": 0.07, "DD-r²SCAN": 0.13, "HISS": 0.04}, "emitted_light_eV": {"HSE06": 0.17, "DD-r²SCAN": 0.49, "HISS": 0.14, "r²SCAN": 0.21}, "no_cross_section": "No usable electron–phonon coupling was obtained."}, "hole_capture": {"reaction": "F_O–v_Hf(0) + h⁺ → F_O–v_Hf(+1)", "centre": "neutral", "energy_released_eV": {"HSE06": 1.45, "DD-r²SCAN": 1.63, "HISS": 1.97, "r²SCAN": 0.56}, "Marcus's_barrier_eV": {"HSE06": 0.24, "DD-r²SCAN": 0.22, "HISS": 0.21}, "absorbed_light_that_frees_the_carrier_eV": {"HSE06": 5.45, "DD-r²SCAN": 5.84, "HISS": 6.35, "r²SCAN": 4.26}, "doubts_on_the_cross_section": "The coupling was taken at a minimum beyond the stretch over which the curves follow one orbital, so it may be another orbital's.", "direct_multiphonon_cross_section_at_300_K_cm²": {"HSE06": 9.1e-23, "DD-r²SCAN": 8.8e-22, "HISS": 4.2e-23, "r²SCAN": "under 1e-24"}, "its_range_among_the_hybrids_in_decades": 1.3, "in_HSE06": {"coupling_eV_per_u½Å": 0.0055, "coupling_taken_at": "F_O–v_Hf(+1)", "Sommerfeld_factor_at_300_K": 1.0, "coefficient_at_300_K_cm³_per_s": 6.7e-16, "cross_section_cm²": {"150 K": "under 1e-24", "450 K": 1.7e-20}, "its_activation_energy_near_300_K_eV": 0.4}}, "agreement_between_methods": {"the_level_lies": {"in the gap's lower half": "HSE06, DD-r²SCAN, HISS and r²SCAN"}, "the_lower_barrier_on_the_curves_is": {"the electron's": "HSE06, DD-r²SCAN, HISS and r²SCAN"}, "the_electron's_capture_is": {"inverted": "HSE06, DD-r²SCAN, HISS and r²SCAN"}, "the_hole's_capture_is": {"not inverted": "HSE06, DD-r²SCAN, HISS and r²SCAN"}, "range_of_λ_among_the_hybrids_as_percent_of_its_mean": 15}, "atoms_in_HSE06": {"orbital_that_takes_the_carrier": "By Löwdin's projections at x = 0.44 and one k-point, which can make like atoms differ, it has 40% on O1 (mostly p), 27% on O2 (mostly p) and 16% on O3 (mostly p), and 2% on the half of the atoms that is furthest from the defect.", "bonds_and_near_distances_that_change_most_Å_from_+1_to_0": ["O1–O2 1.421 → 2.985", "Zr3–O1 3.475 → 2.408", "O3–O2 2.298 → 3.099", "O2–O5 4.001 → 4.442", "O7–O2 4.364 → 4.766", "Zr5–O2 2.248 → 1.986", "O2–Zr4 2.174 → 1.923", "O3–Hf3 2.128 → 2.263", "O3–O1 1.427 → 1.306"], "columns": "atom | place at x = 0, in Å from the defect's middle | move to x = 1, in Å | moments at x = 0 and 1, in μB | Bader charges likewise", "nearest_atoms": ["F1 | -0.93 -1.41 1.08 | -0.01 0.02 -0.02 | 0.00 0.00 | -0.80 -0.80", "O1 | 0.86 0.55 0.01 | -0.22 0.49 -0.88 | 0.00 0.57 | -0.07 -0.29", "O2 | 1.06 0.65 1.42 | -0.06 -0.09 0.65 | 0.00 0.00 | -0.72 -1.27", "O3 | 2.15 0.58 -0.60 | -0.24 0.12 -0.29 | 0.00 0.34 | -0.73 -0.52", "Zr1 | 0.22 -2.78 2.34 | 0.00 0.03 -0.01 | 0.00 0.00 | 2.77 2.77", "O4 | -1.08 3.31 -1.43 | 0.00 0.02 -0.01 | 0.00 0.00 | -1.41 -1.40", "Hf1 | -2.18 -2.78 -0.22 | 0.00 -0.01 -0.01 | 0.00 0.00 | 2.79 2.78", "Zr2 | -2.51 -0.37 2.38 | 0.00 -0.01 -0.01 | 0.00 0.00 | 2.76 2.76", "Hf2 | -2.33 2.33 -0.08 | 0.02 0.01 0.00 | 0.00 0.00 | 2.75 2.75", "Zr3 | 0.22 2.36 -2.88 | 0.02 -0.05 0.02 | 0.00 0.01 | 2.71 2.71", "O5 | 1.71 -1.94 -1.56 | -0.01 0.05 -0.01 | 0.00 0.01 | -1.33 -1.33", "O6 | 1.79 -1.91 1.21 | -0.02 0.01 -0.01 | 0.00 0.00 | -1.31 -1.32", "O7 | -1.26 -1.56 -1.54 | 0.00 -0.01 -0.01 | 0.00 0.00 | -1.31 -1.31", "O8 | -1.60 -3.74 1.62 | 0.00 0.02 0.00 | 0.00 0.00 | -1.36 -1.37", "Hf3 | 3.17 2.39 -0.13 | 0.01 0.03 0.00 | 0.00 0.02 | 2.77 2.76", "Zr4 | 0.10 2.35 2.37 | 0.03 -0.10 0.02 | 0.00 0.00 | 2.75 2.71", "Zr5 | 2.80 -0.47 2.30 | -0.09 0.05 0.05 | 0.00 0.00 | 2.74 2.73"]}, "curves_in_HSE06": {"columns": "x | Q in u½Å | the cell's energy in eV above its own minimum, of F_O–v_Hf(+1) | of F_O–v_Hf(0). Brackets mark a point that the curve leaves out, as one charge's electrons are changing their state there or before it, and a dash one that wasn't obtained.", "points": ["-0.23 | -1.40 | 2.663 | (6.601)", "-0.18 | -1.11 | 1.449 | (5.387)", "-0.13 | -0.79 | 0.624 | (4.550)", "-0.10 | -0.58 | 0.305 | (4.211)", "0.00 | 0.00 | 0.000 | (3.716)", "0.11 | 0.67 | 0.225 | 2.956", "0.22 | 1.35 | 0.650 | 2.020", "0.33 | 2.02 | 1.071 | 1.400", "0.44 | 2.70 | 1.426 | 1.000", "0.56 | 3.37 | 1.698 | 0.703", "0.67 | 4.05 | 1.859 | 0.439", "0.78 | 4.72 | 1.960 | 0.206", "0.89 | 5.40 | 2.040 | 0.054", "1.00 | 6.07 | 2.128 | 0.000", "1.18 | 7.18 | 2.381 | 0.173", "1.33 | 8.07 | (2.830) | 0.660", "1.45 | 8.83 | – | 1.464", "1.57 | 9.53 | – | 2.668"]}, "host_crystal": {"primitive_cell_Å": ["0.0000 5.0511 0.0000", "-0.0077 0.0000 5.0781", "5.2654 0.0000 -0.0080"], "supercell_matrix": [[-2, 1, -1], [1, -2, -1], [-1, -2, 1]], "nearest_image_Å": 12.5, "means_over_directions_in_r²SCAN": {"optical_permittivity": 4.88, "static_permittivity": 23.6, "mean_longitudinal_optical_phonon_meV": 83}, "masses_of_one_band_and_valley_in_HSE06": {"electron": {"density_of_states": 1.8, "harmonic_mean": 1.8}, "hole": {"density_of_states": 2.5, "harmonic_mean": 1.7}}}, "notes_on_the_results": {"notes_with_values_in_HSE06_unless_they_name_another_method": ["The search for starts, in HSE06 or r²SCAN, met a state a little under its own lowest F_O–v_Hf(+1), at this charge or another, in which the host had rearranged further or another defect had formed. That state wasn't taken as a start.", "In the search for starts F_O–v_Hf(+1) had another spin within 0.1 eV, so its spin is undecided.", "In r²SCAN the search's lowest F_O–v_Hf(+1) had a net spin of 2 μB, but that method's values here are at HSE06's spin.", "At the other charge's structure F_O–v_Hf(+1) has a lower electronic state than the one whose values are given: by 0.86 eV in HSE06 (net spin 2 μB), 1.06 eV in DD-r²SCAN (net spin 2 μB), 1.23 eV in HISS (net spin 2 μB) and 0.54 eV in r²SCAN (net spin 2 μB).", "This F_O–v_Hf(0) lies 0.30 eV above the lowest that was found at that charge, which lies on site 1 of O's 4 kinds (1 Hf and 2 Zr at a mean 2.11 Å in the crystal). The level between the two charges' lowest states, which needs a change of site, is at 1.15 eV from the valence band's edge.", "In HSE06, DD-r²SCAN, HISS and r²SCAN the carrier changes its orbital on the defect between the minima. The curves keep to one orbital, so barriers beyond that change are less sure.", "In HSE06, DD-r²SCAN, HISS and r²SCAN an atom moves by over 0.6 Å, so one straight vibration describes the change only roughly."]}, "run_times": ["HSE06 relaxation and search for lower electronic states in our DFT code, 4 runs (143 atoms): 28 to 134 s each on one H100.", "HSE06 in our DFT code: both charges' relaxations, the points of both curves, and the searches for lower electronic states (143 atoms): 459 s on one H100.", "HSE06 relaxation of the perfect supercell, and band edges in the primitive cell, in our DFT code (144 atoms): 24 s on one H200.", "HSE06 electron–phonon couplings with the band edges in our DFT code (143 atoms): 59 s on one H100.", "DD-r²SCAN in our DFT code: both charges' relaxations, the points of both curves, and the searches for lower electronic states (143 atoms): 507 s on one H100.", "DD-r²SCAN relaxation of the perfect supercell, and band edges in the primitive cell, in our DFT code (144 atoms): 31 s on one H200.", "HISS in our DFT code: both charges' relaxations, the points of both curves, and the searches for lower electronic states (143 atoms): 566 s on one H100.", "HISS relaxation of the perfect supercell, and band edges in the primitive cell, in our DFT code (144 atoms): 34 s on one H200.", "r²SCAN in our DFT code: both charges' relaxations, the points of both curves, and the searches for lower electronic states (143 atoms): 2,211 s on 32 vCPUs (Intel Xeon Platinum 8488C).", "r²SCAN relaxation of the perfect supercell, and band edges in the primitive cell, in our DFT code (144 atoms): 30 s on 32 vCPUs (AMD EPYC)."]}